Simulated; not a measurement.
{"material": "amorphous Ge₂₈Sb₁₉Se₂₇Te₂₆", "nominal_atomic_percent": {"Ge": 28.0, "Sb": 19.0, "Se": 27.0, "Te": 26.0}, "how_its_cells_were_made": "A learned potential (a NEP) cooled 6 melts of about 100 atoms (starting temperature 1200 K) at 0.7 to 2.1 K/ps, under 0.3 GPa, and another, PET-MAD, annealed them. VASP, in r²SCAN+rVV10 without spin, then relaxed each glass's atoms and volume at 0 K. The melts were cooled under a load, which was chosen to bring six trial glasses near their measured densities. So fast a quench leaves more disorder than a real glass has, and the composition may really crystallise or unmix.", "cell": "Number 6 of 6. One cell's values scatter about the glass's.", "atoms_in_the_cell": {"Ge": 29, "Sb": 20, "Se": 28, "Te": 27}, "structure": {"method": "A learned potential's quench, last relaxed in r²SCAN+rVV10 by our DFT code.", "cubic_cell_side_angstrom": 14.692, "positions_angstrom": {"Ge": [[2.87, 10.46, 4.53], [0.47, 6.48, 12.95], [6.86, 7.79, 6.52], [1.1, 8.8, 1.11], [11.85, 2.55, 2.73], [5.76, 10.86, 5.09], [12.98, 6.36, 1.41], [4.07, 9.07, 12.2], [5.11, 9.13, 0.89], [6.11, 1.46, 11.14], [2.17, 6.46, 1.13], [4.54, 3.16, 3.0], [10.27, 1.81, 7.47], [14.14, 4.2, 10.02], [7.19, 7.19, 12.95], [3.57, 11.63, 7.66], [10.93, 12.97, 14.48], [9.9, 9.54, 11.76], [7.37, 7.86, 9.95], [13.41, 1.22, 6.74], [2.02, 11.79, 11.24], [14.63, 11.82, 7.33], [11.92, 3.68, 13.37], [9.51, 9.55, 5.0], [8.59, 3.17, 12.88], [8.19, 2.96, 3.93], [7.76, 12.78, 2.62], [9.76, 5.15, 0.97], [12.26, 13.37, 1.94]], "Sb": [[14.68, 3.12, 3.61], [10.27, 9.3, 1.1], [2.82, 0.95, 12.95], [7.8, 1.93, 6.36], [4.55, 13.56, 13.89], [11.25, 9.71, 7.69], [5.59, 4.14, 7.02], [12.21, 12.91, 10.8], [5.96, 14.44, 5.77], [7.67, 4.97, 8.93], [14.58, 7.8, 9.02], [1.13, 2.14, 1.0], [8.27, 13.29, 11.97], [13.78, 8.81, 4.82], [9.6, 2.88, 9.86], [2.45, 1.28, 6.66], [3.89, 0.36, 10.16], [3.1, 5.89, 10.07], [0.34, 12.98, 0.18], [7.92, 1.47, 1.76]], "Se": [[12.43, 10.91, 5.59], [0.34, 6.09, 2.86], [8.05, 0.75, 9.82], [0.46, 1.92, 8.22], [2.91, 12.76, 5.55], [1.73, 12.88, 8.99], [4.74, 7.02, 13.41], [2.01, 8.07, 11.11], [13.84, 4.61, 14.44], [5.46, 0.97, 2.64], [11.99, 3.12, 6.42], [6.55, 0.6, 13.39], [4.45, 12.59, 11.4], [13.62, 8.37, 0.05], [10.46, 14.56, 12.64], [9.85, 7.81, 10.0], [9.67, 11.12, 3.0], [10.14, 5.21, 12.81], [10.81, 2.44, 0.43], [13.4, 0.33, 0.38], [10.2, 4.23, 3.63], [3.33, 3.74, 1.05], [0.95, 13.89, 12.38], [13.33, 10.73, 9.3], [7.76, 12.61, 5.21], [1.31, 5.76, 8.16], [7.1, 8.82, 4.33], [3.79, 2.89, 8.58]], "Te": [[12.81, 2.22, 11.49], [10.94, 7.8, 3.52], [2.28, 14.38, 1.83], [1.6, 4.1, 11.74], [10.7, 0.27, 3.44], [9.76, 11.74, 9.98], [5.75, 13.3, 8.32], [0.07, 0.37, 4.68], [13.06, 6.54, 11.15], [8.57, 11.73, 14.4], [8.02, 7.57, 0.93], [11.6, 14.22, 7.6], [1.33, 9.49, 6.69], [3.93, 7.58, 2.79], [2.78, 10.38, 14.34], [8.8, 6.07, 6.4], [7.04, 9.82, 8.11], [7.15, 9.75, 12.02], [0.59, 10.71, 2.94], [5.29, 11.56, 2.51], [7.31, 4.01, 0.42], [2.72, 3.6, 4.94], [6.25, 4.0, 11.53], [4.48, 6.85, 6.88], [6.38, 4.88, 3.69], [12.63, 11.35, 13.15], [12.47, 7.17, 7.12]]}}, "density": {"method": "The volume that VASP's r²SCAN+rVV10 gave after the learned potential's quench.", "known_error": "It was about 4% under the measured density in 32 chalcogenide glasses and films.", "g_per_cm3": 5.34}, "thermal_conductivity": {"method": "Calculated by the harmonic theory of Allen and Feldman, in r²SCAN+rVV10 without spin, by our plane-wave PAW DFT code. That relaxed the cell's atoms again at its volume, to 0.003 eV/Å, and found its force constants by perturbation theory, at 300 eV and Γ. They were interpolated to 4×4×4 wavevectors, with the long-ranged forces of the Born charges. A mode's diffusivity sums its couplings to the others by the heat flux, and we gave that sum's delta function a Gaussian's standard deviation of 0.32 meV, which is four spacings of the lower half of the modes. The modes have Bose–Einstein statistics, and the structure is frozen at every temperature. Anharmonicity, the long free paths of sound waves, any electrons' heat and a film's interfaces are left out.", "known_error": "It usually reads low, and it failed its check on changes. For about 35 chalcogenide glasses and films at room temperature, it gave a median of about 0.75 of the measured value, and 0.6 to 1.15 for eight in ten. Most bulk selenides read about 0.7, as did Ge₂Sb₂Te₅, the best-measured film, while one laboratory's films and two Te-rich glasses mostly read high. It followed the changes among bulk Ge–Ga–Se glasses, but among like tellurides it did worse than assuming none. Other temperatures are unchecked, and many such glasses soften or crystallise below 600 K.", "cautions": ["Some of these results are doubtful; see the notes after them."], "at_300_k_w_per_m_k": 0.174, "along_x_y_and_z_at_300_k_w_per_m_k": [0.196, 0.143, 0.182], "by_temperature_w_per_m_k": {"100 K": 0.16, "150 K": 0.168, "200 K": 0.171, "250 K": 0.173, "300 K": 0.174, "400 K": 0.174, "500 K": 0.175, "600 K": 0.175}, "notes_on_the_results": {"cautions": ["In this cell, some interpolated modes away from Γ are imaginary, and are left out.", "In this cell, halving or doubling the Gaussian changes the value at 300 K by 16%.", "In this cell, halving or doubling the Gaussian changes the value at 100 K by 18%."]}}, "dielectric_response": {"method": "Perturbation theory in r²SCAN+rVV10 by our DFT code, on one shifted k-point, with the ions' part from the harmonic modes at Γ. One soft mode can dominate that part in a cell.", "known_error": "These weren't checked against measurements, and defect levels in a quenched cell's gap can inflate them. In 99 chalcogenide cells the electronic constant was a median 6% above that of a method in VASP, and the static one 9%. In this cell, the program warned that the k-points may be too few for this response.", "electronic_dielectric_constant": 16.6, "static_dielectric_constant": 53.0, "mean_born_charges_e": {"Ge": 2.31, "Sb": 3.02, "Se": -2.47, "Te": -2.16}}, "notes_on_the_results": {"remarks": ["1 of the 6 melts showed Bragg peaks at first, and ended amorphous only when cooled again, faster."]}, "run_times": ["r²SCAN+rVV10 relaxation, perturbation theory with a field and Allen–Feldman sums in our DFT code (104 atoms): 3,047 s on 16 vCPUs (AMD EPYC)."]}